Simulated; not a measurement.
{"formula": "NaTaTeO6", "space_group": "P-31c", "property": "relaxed structure and formation energy", "method": {"name": "r²SCAN", "program": "dft", "known_error": "On oxides and halides in our tests, it missed measured formation enthalpies by 0.07 eV per atom and volumes by 1% on average. Its competing phases and elements may have used any of our builds. Put on one zero, their energies agreed within 0.13 meV per atom in nine of ten, but about one magnetic run in fifty ended in another state."}, "notes": ["A learned potential took the relaxation's first steps, and DFT finished it. No distortion of lower symmetry was looked for, except any that an order of spins or orbitals brings, so the crystal may be unstable against one.", "The values with spin–orbit coupling rest on a further run, with no atom moved. All the others leave it out.", "The hull is built from a list of measured and predicted phases of these elements, in the same method. Most of those were relaxed by a learned potential and then loosely by DFT, which in a few left the potential's cell as it was.", "In our tests the cohesive energies of 22 transition metals missed by 0.4 eV per atom on average, and a compound carries its elements' errors in proportion.", "The formation energy is relative to bcc Na, bcc Ta, trigonal Te and O₂ molecules.", "In a wide-gap oxide of Ti, V, Nb, Ta, Mo or W, the gap in r²SCAN is typically 0 to 15% below the measured edge of absorption, by our tests."], "values": {"formation_energy_eV_per_atom": -2.024, "energy_above_hull_meV_per_atom": 34, "cohesive_energy_eV_per_atom": 5.17, "band_gap_eV": 3.11, "gap_is_direct": false, "least_direct_gap_eV": 3.25, "density_g_per_cm3": 5.84, "volume_Å3_per_atom": 13.51, "magnetic_order": "none", "formation_energy_with_spin_orbit_eV_per_atom": -2.015, "band_gap_with_spin_orbit_eV": 3.11, "least_direct_gap_with_spin_orbit_eV": 3.22, "dimensions_of_bonding": 3, "is_polar": false, "nearest_neighbours_Å": {"Te–O": 1.93, "Ta–O": 2.0, "Na–O": 2.48}, "neighbours": {"Na": "6 O at 2.48 Å [NaO₆ octahedron]", "Ta": "6 O at 2.00 Å [TaO₆ octahedron, angles 77 to 97°]", "Te": "6 O at 1.93 Å [TeO₆ octahedron, angles 80 to 97°]", "O": "1 Te at 1.93 Å, 1 Ta at 2.00 Å (Te–O–Ta 101°) and 1 Na at 2.48 Å"}, "shortest_distances_of_other_pairs_Å": {"Na–Ta": 3.96}, "lowest_mixture_of_other_formulas": [{"formula": "Na2Te2O7", "space_group": "Imma", "share_of_atoms": 0.611, "formation_energy_eV_per_atom": -1.382, "structure_is_from": "the Materials Project"}, {"formula": "Ta2O5", "space_group": "C2/c", "share_of_atoms": 0.389, "formation_energy_eV_per_atom": -3.09, "structure_is_by_analogy": true}], "energy_above_that_mixture_meV_per_atom": 22}, "structure": {"cell": {"a": 5.265, "c": 10.133}, "sites": [["Na", "2b", 0, 0, 0], ["Ta", "2c", "1/3", "2/3", 0.25], ["Te", "2d", "2/3", "1/3", 0.25], ["O", "12i", 0.0093, 0.3847, 0.6442]], "relaxed_in": "r²SCAN", "before_relaxation": {"source": "a calculated one from the Alexandria database", "space_group": "P-31c", "cell": {"a": 5.325, "c": 10.462}, "sites": [["Na", "2b", 0, 0, 0], ["Ta", "2c", "1/3", "2/3", 0.25], ["Te", "2d", "2/3", "1/3", 0.25], ["O", "12i", 0.0078, 0.3855, 0.6458]]}}, "notes_on_the_results": {"notes": ["Through its 6 O, Na shares corners with 6 Ta and 6 Te. Through its 6 O, Ta shares edges with 3 Te, and corners with 6 Na. Through its 6 O, Te shares edges with 3 Ta, and corners with 6 Na.", "The crystal lies 34 meV per atom above another structure of this formula, one from our own calculations in space group P2_1. That structure has a formation energy of −2.059 eV per atom and 12.2 Å³ per atom, and is listed with 18 atoms in its primitive cell. On its own mesh of k-points, that structure's gap is 3.1 eV in r²SCAN.", "The relaxed crystal is itself among the listed phases, one from Alexandria.", "No moments survive from a start with parallel spins.", "The band gap is indirect, from a point near k = (0.42, 0, 0) to Γ. The least direct gap lies at Γ. Here k is in the reciprocal axes of the conventional cell."]}, "run_times": {"relaxation_and_ground_state": ["The learned potential PET-MAD, first guess at the structure, which DFT may not use (18 atoms): 18 s on 4 vCPUs (AMD EPYC).", "r²SCAN single point, 3 runs (18 atoms): from 8 s (48 k-points, spin-polarised) to 19 s (196 k-points) on 4 vCPUs (Intel Xeon), summing to 36 s.", "r²SCAN relaxation (18 atoms, 48 k-points, 6 steps): 8 s on 4 vCPUs (Intel Xeon 6975P-C).", "r²SCAN single point with band energies, 2 runs (18 atoms, 48 k-points): 8 s (bands at 36 k-points) and 10 s (bands at 15 k-points) on 4 vCPUs (Intel Xeon).", "r²SCAN+SOC single point with band energies (18 atoms, 32 k-points, bands at 9 k-points): 97 s on 4 vCPUs (AMD EPYC 7571).", "Together these used 12 vCPU-minutes."]}}